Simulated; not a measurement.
{"material": "amorphous SiO₂/largely crystalline HfO₂ with an oxide layer of 75% Zr and 25% Mg", "family": "dipole layers between amorphous silica and largely crystalline hafnia", "design": {"dopant": "Mg", "codopant": "Zr", "share": 75}, "added_cations_1e14_per_cm2": {"Mg": 1.81, "Zr": 5.44}, "method": "Learned potentials made this structure. NEP89 quenched the two films, and PET-MAD relaxed them, and then, with every mass set to 25 u, melted the middle of the stack at 5000 K, held it at 3200 K for 4.5 ps, cooled it to 1400 K in 9 ps and then to 100 K, and relaxed it. r²SCAN at 500 eV (PAW, Γ point, dipole correction) then relaxed it for up to 12 steps, towards 0.12 eV/Å. Atoms tagged 0 stayed where the potentials put them, and those tagged 2 moved as one body. The undoped stacks' and crystalline oxides' values were calculated beforehand in the DFT code, with the same PAW files. A threshold shift is the vacuum step of a blank, which is the same stack with a layer of HfO₂, less this stack's.", "check_against_measurements": "This method missed its check: for six elements, differences between mean shifts were 0.32 V off, where 0.25 was allowed and predicting no change gives 0.44. That supports a large change's direction, and not its size. The other quantities are unchecked. No measured shift was compared for Zr.", "limits": "There is no silicon channel, gate metal or fixed charge, and the layer was put at the interface by hand. The potentials have no explicit long-range electrostatics. PET-MAD's energies favour large dipoles more than r²SCAN's do, so it probably exaggerates differences between layers. The slab's free faces can set its gap. The melt's height is fixed by an assumed volume for each oxide, which the added thickness mostly repeats.", "note": "This is one small glass. Its step scatters from glass to glass by 0.6 to 1.2 V, depending on the layer, so only the mean of many is a prediction. A state's shares are as the DFT code divides it among the atoms, and another division would give other shares.", "zero_of_the_shifts": "The blank only adds HfO₂ to HfO₂, which should shift nothing, yet its vacuum step lies 0.26 ± 0.05 V from that of the stack with no layer, for an unknown cause. So the zero of these shifts is unsure by about that much, and those from the blank were mostly more negative than the measured ones. This layer's mean shift is negative from the blank and positive from the stack with no layer, so the calculation doesn't show which way it moves a threshold.", "threshold_shift_of_all_cells_V": {"mean": -0.092, "standard_error": 0.061, "cells": 128, "mean_from_the_stack_with_no_layer": 0.173}, "r2SCAN": {"vacuum_step_hafnia_less_silica_eV": -0.228, "slab_gap_eV": 3.1, "highest_filled_state_shares": {"O": 0.95, "Si": 0.0, "Hf": 0.04, "Zr": 0.0, "Mg": 0.0}, "lowest_empty_state_shares": {"O": 0.41, "Si": 0.01, "Hf": 0.02, "Zr": 0.55, "Mg": 0.01}, "threshold_shift_V": -1.316, "largest_force_left_eV_per_angstrom": 0.089, "dopants": {"Mg": {"effective_coordination_number": 4.1, "oxygen_bond_angstrom": 2.023, "share_of_its_oxygens_on_Si": 0.38, "share_of_its_oxygens_on_Hf": 0.5}, "Zr": {"effective_coordination_number": 5.31, "oxygen_bond_angstrom": 2.081, "share_of_its_oxygens_on_Si": 0.44, "share_of_its_oxygens_on_Hf": 0.48}}, "Si_O_Si_bridges": 42, "oxygens_on_one_Si": 12, "O_O_bonds": 0}, "structure_from_the_learned_potentials": {"cell_angstrom": [10.5, 10.5, 29.0], "elements": "O Si Si Si O O O Si O O O O O O O Si O O Si Si O O Si O O Si O O Si O Si O Si O Si O O O Si O O O O O Si Si O O O Si O O O O Si O O Si O O O O O Si O Si O Si Si Si O O O O O Hf O Hf O O Hf Hf Hf Hf Hf O O O Hf O O O O Hf O Hf O O O O O O O O O O O O O Hf O Hf Hf O Hf Hf O O O O Hf Hf O O O Hf O O Hf O Hf Hf Hf O O O Hf O O O O Hf O O Zr O O O Zr O O O Zr Zr O Zr Mg Zr O O O O O O O Mg", "tags": "1110101001101010110001001000111010000111111011110110101010000101001110101111211111112121212222212212122212221221222111112111222111222211221221211111111111111111111111", "positions_angstrom": [[4.773, 5.636, 13.293], [6.843, 8.085, 10.338], [0.58, 7.899, 12.384], [6.634, 8.382, 7.575], [2.856, 0.028, 14.356], [3.826, 2.789, 8.89], [2.98, 8.266, 15.565], [9.465, 2.589, 8.343], [0.504, 2.255, 7.879], [6.994, 8.932, 11.668], [10.166, 8.163, 11.061], [0.215, 10.23, 7.837], [5.466, 3.057, 13.129], [9.564, 5.928, 6.156], [4.021, 8.457, 13.031], [0.152, 10.073, 6.201], [1.213, 4.293, 12.357], [7.065, 4.68, 14.384], [8.408, 1.641, 5.906], [4.251, 2.934, 7.351], [5.741, 6.997, 7.577], [3.214, 0.335, 11.925], [5.97, 5.375, 7.498], [7.142, 5.053, 6.434], [6.879, 4.926, 11.789], [5.689, 0.572, 6.168], [8.088, 7.968, 7.032], [10.138, 7.206, 8.466], [2.031, 1.23, 11.295], [1.651, 6.754, 11.915], [5.98, 5.326, 10.44], [8.391, 1.663, 7.541], [3.371, 3.719, 10.137], [6.766, 9.087, 9.017], [2.854, 0.858, 6.214], [1.548, 0.157, 5.542], [4.211, 0.313, 5.498], [1.352, 0.603, 10.004], [9.681, 7.03, 9.997], [8.494, 2.977, 16.518], [4.616, 4.517, 10.727], [8.493, 0.538, 11.856], [2.192, 4.839, 9.965], [4.683, 4.481, 7.051], [10.324, 7.952, 15.391], [2.263, 9.687, 15.705], [4.742, 9.16, 17.772], [9.435, 2.234, 9.976], [3.076, 2.492, 6.289], [7.254, 10.229, 12.634], [10.233, 5.607, 10.584], [6.43, 4.784, 8.934], [8.083, 7.055, 10.06], [9.149, 4.119, 7.947], [5.953, 4.564, 13.199], [2.651, 0.53, 7.824], [1.435, 9.219, 12.642], [9.586, 7.378, 6.933], [9.504, 0.503, 5.508], [8.792, 3.213, 5.508], [6.974, 1.133, 5.318], [2.777, 2.621, 11.151], [6.045, 9.573, 6.663], [2.956, 9.61, 12.967], [5.433, 1.809, 7.205], [8.686, 4.574, 6.453], [0.619, 1.454, 12.162], [9.466, 1.779, 11.558], [1.241, 5.356, 11.184], [1.196, 0.878, 8.458], [9.276, 2.944, 12.62], [10.424, 8.464, 6.035], [5.404, 0.188, 15.564], [10.17, 4.436, 14.516], [1.48, 2.602, 19.987], [8.342, 6.707, 18.49], [10.123, 1.33, 21.867], [3.064, 3.961, 19.538], [4.988, 7.931, 20.012], [8.359, 2.728, 19.954], [5.006, 0.902, 17.488], [10.035, 4.17, 19.7], [10.159, 9.406, 19.551], [6.525, 9.399, 19.477], [6.623, 5.109, 23.256], [1.314, 5.232, 19.795], [4.875, 9.061, 23.62], [4.795, 2.972, 20.129], [4.875, 7.693, 22.15], [1.9, 4.694, 17.419], [3.119, 3.858, 21.67], [6.623, 6.576, 21.861], [10.127, 3.858, 21.673], [10.123, 5.107, 23.259], [3.121, 1.329, 21.865], [8.42, 1.563, 18.27], [4.87, 3.812, 23.62], [1.376, 9.057, 23.622], [8.233, 5.244, 19.886], [10.122, 6.577, 21.865], [1.092, 2.656, 15.89], [1.375, 3.811, 23.632], [1.372, 1.0, 23.682], [8.373, 1.004, 23.681], [10.118, 0.333, 17.976], [8.37, 6.255, 23.679], [6.63, 3.856, 21.673], [4.874, 1.002, 23.674], [4.634, 5.233, 19.01], [4.874, 2.443, 22.149], [6.631, 9.106, 21.667], [1.372, 1.406, 18.221], [1.372, 7.692, 22.147], [1.372, 6.254, 23.68], [8.374, 7.694, 22.148], [1.22, 6.61, 18.209], [6.431, 2.519, 18.116], [1.404, 7.966, 19.988], [2.903, 2.909, 14.216], [3.069, 7.37, 18.175], [10.123, 10.354, 23.253], [3.313, 9.059, 19.431], [1.635, 10.396, 19.479], [9.856, 5.376, 17.984], [3.125, 6.578, 21.865], [6.626, 10.358, 23.252], [10.125, 9.107, 21.666], [4.893, 0.214, 19.52], [6.409, 4.055, 19.474], [8.312, 7.979, 20.066], [1.372, 2.445, 22.156], [8.375, 2.447, 22.154], [3.122, 10.354, 23.252], [8.378, 3.812, 23.631], [10.273, 2.794, 18.228], [10.068, 7.895, 18.269], [3.122, 5.106, 23.257], [6.627, 1.328, 21.862], [6.863, 7.975, 17.95], [4.875, 6.254, 23.682], [8.377, 9.061, 23.623], [5.022, 6.875, 17.694], [3.122, 9.106, 21.665], [0.666, 9.391, 15.524], [0.871, 2.994, 13.754], [5.681, 6.935, 10.435], [5.89, 0.543, 12.809], [3.272, 2.499, 17.928], [7.012, 9.197, 15.914], [5.792, 7.6, 15.65], [8.796, 8.129, 15.932], [8.31, 10.496, 19.703], [4.264, 7.085, 14.549], [4.702, 1.53, 14.103], [6.782, 5.374, 17.698], [3.172, 3.715, 16.142], [8.661, 4.622, 13.266], [10.199, 4.036, 16.477], [7.693, 9.732, 14.103], [0.633, 6.773, 16.148], [4.144, 5.582, 16.115], [10.26, 7.566, 13.74], [4.976, 2.673, 15.914], [2.621, 0.194, 16.934], [7.022, 0.099, 17.536], [6.719, 3.839, 16.261]]}, "structure_after_r2SCAN": {"cell_angstrom": [10.5, 10.5, 29.0], "elements": "O Si Si Si O O O Si O O O O O O O Si O O Si Si O O Si O O Si O O Si O Si O Si O Si O O O Si O O O O O Si Si O O O Si O O O O Si O O Si O O O O O Si O Si O Si Si Si O O O O O Hf O Hf O O Hf Hf Hf Hf Hf O O O Hf O O O O Hf O Hf O O O O O O O O O O O O O Hf O Hf Hf O Hf Hf O O O O Hf Hf O O O Hf O O Hf O Hf Hf Hf O O O Hf O O O O Hf O O Zr O O O Zr O O O Zr Zr O Zr Mg Zr O O O O O O O Mg", "tags": "1110101001101010110001001000111010000111111011110110101010000101001110101111211111112121212222212212122212221221222111112111222111222211221221211111111111111111111111", "positions_angstrom": [[4.654, 5.728, 13.198], [6.816, 8.1, 10.342], [0.473, 7.924, 12.358], [6.634, 8.382, 7.575], [2.607, 0.056, 14.438], [3.826, 2.789, 8.89], [2.737, 8.24, 15.491], [9.465, 2.589, 8.343], [0.504, 2.255, 7.879], [6.978, 8.932, 11.681], [10.095, 8.187, 11.014], [0.215, 10.23, 7.837], [5.406, 3.154, 13.045], [9.564, 5.928, 6.156], [3.905, 8.574, 13.037], [0.152, 10.073, 6.201], [1.221, 4.303, 12.296], [6.953, 4.838, 14.323], [8.408, 1.641, 5.906], [4.251, 2.934, 7.351], [5.741, 6.997, 7.577], [3.119, 0.452, 12.068], [5.97, 5.375, 7.498], [7.142, 5.053, 6.434], [6.825, 4.998, 11.758], [5.689, 0.572, 6.168], [8.088, 7.968, 7.032], [10.138, 7.206, 8.466], [1.973, 1.293, 11.31], [1.571, 6.792, 11.9], [5.938, 5.368, 10.409], [8.391, 1.663, 7.541], [3.33, 3.755, 10.101], [6.766, 9.087, 9.017], [2.854, 0.858, 6.214], [1.548, 0.157, 5.542], [4.211, 0.313, 5.498], [1.372, 0.61, 10.006], [9.63, 7.028, 9.981], [8.44, 3.332, 16.415], [4.567, 4.572, 10.673], [8.446, 0.563, 11.825], [2.148, 4.875, 9.918], [4.683, 4.481, 7.051], [10.097, 7.881, 15.33], [2.003, 9.653, 15.722], [4.677, 9.482, 17.618], [9.417, 2.256, 9.962], [3.076, 2.492, 6.289], [7.197, 10.278, 12.606], [10.187, 5.613, 10.571], [6.43, 4.784, 8.934], [8.033, 7.042, 10.035], [9.149, 4.119, 7.947], [5.852, 4.674, 13.147], [2.651, 0.53, 7.824], [1.305, 9.26, 12.62], [9.586, 7.378, 6.933], [9.504, 0.503, 5.508], [8.792, 3.213, 5.508], [6.974, 1.133, 5.318], [2.744, 2.658, 11.11], [6.045, 9.573, 6.663], [2.792, 9.682, 13.047], [5.433, 1.809, 7.205], [8.686, 4.574, 6.453], [0.543, 1.509, 12.127], [9.407, 1.811, 11.545], [1.206, 5.39, 11.153], [1.196, 0.878, 8.458], [9.194, 2.988, 12.592], [10.424, 8.464, 6.035], [5.296, 0.344, 15.442], [10.089, 4.57, 14.374], [1.381, 2.907, 19.865], [8.273, 7.002, 18.319], [10.024, 1.642, 21.746], [2.967, 4.218, 19.418], [4.872, 8.244, 19.868], [8.267, 3.028, 19.829], [4.985, 1.158, 17.385], [9.932, 4.432, 19.592], [10.046, 9.679, 19.436], [6.448, 9.701, 19.4], [6.524, 5.421, 23.135], [1.219, 5.54, 19.762], [4.776, 9.373, 23.5], [4.706, 3.248, 19.99], [4.776, 8.005, 22.029], [1.947, 4.862, 17.479], [3.02, 4.17, 21.549], [6.524, 6.888, 21.74], [10.028, 4.17, 21.552], [10.024, 5.419, 23.138], [3.022, 1.641, 21.744], [8.347, 1.873, 18.14], [4.772, 4.123, 23.5], [1.277, 9.369, 23.501], [8.129, 5.55, 19.752], [10.023, 6.889, 21.745], [1.037, 2.937, 15.844], [1.276, 4.122, 23.512], [1.274, 1.312, 23.562], [8.274, 1.316, 23.56], [10.003, 0.593, 17.86], [8.271, 6.567, 23.559], [6.531, 4.168, 21.552], [4.775, 1.314, 23.554], [4.553, 5.526, 18.96], [4.775, 2.754, 22.028], [6.532, 9.418, 21.546], [1.254, 1.633, 18.146], [1.274, 8.004, 22.026], [1.273, 6.566, 23.559], [8.275, 8.006, 22.027], [1.164, 6.842, 18.202], [6.368, 2.816, 17.986], [1.325, 8.259, 19.86], [2.816, 2.924, 14.14], [2.987, 7.661, 18.067], [10.024, 10.666, 23.132], [3.193, 9.389, 19.284], [1.47, 10.715, 19.501], [9.803, 5.64, 17.95], [3.026, 6.89, 21.744], [6.527, 10.669, 23.131], [10.026, 9.418, 21.545], [4.813, 0.503, 19.409], [6.326, 4.354, 19.374], [8.255, 8.284, 19.913], [1.274, 2.757, 22.036], [8.276, 2.758, 22.033], [3.024, 10.666, 23.131], [8.28, 4.124, 23.51], [10.19, 3.059, 18.109], [10.04, 8.162, 18.123], [3.023, 5.418, 23.136], [6.528, 1.64, 21.741], [6.753, 8.27, 17.872], [4.776, 6.566, 23.562], [8.278, 9.372, 23.502], [4.937, 7.14, 17.668], [3.024, 9.418, 21.544], [0.416, 9.313, 15.499], [0.755, 3.082, 13.721], [5.629, 6.974, 10.403], [5.835, 0.609, 12.703], [3.204, 2.585, 17.786], [6.833, 9.368, 15.881], [5.607, 7.78, 15.606], [8.575, 7.994, 15.921], [8.206, 10.814, 19.598], [4.123, 7.146, 14.505], [4.602, 1.627, 13.969], [6.67, 5.67, 17.598], [3.109, 3.831, 16.058], [8.537, 4.681, 13.197], [10.17, 4.383, 16.379], [7.635, 9.838, 14.099], [0.425, 6.659, 16.025], [4.059, 5.676, 16.032], [10.085, 7.562, 13.663], [4.905, 2.813, 15.79], [2.282, 0.095, 17.011], [6.971, 0.377, 17.39], [6.628, 4.094, 16.198]]}, "run_times": ["melt and quench of 2 cells with the learned potential PET-MAD, 64 runs (166 atoms): 2,265 to 5,915 s each on 4 vCPUs (AMD EPYC, Intel Xeon).", "r²SCAN relaxation, 128 runs (166 atoms): 116 to 1,186 s each on 16 vCPUs (AMD EPYC, Intel Xeon).", "HSE06 single point, 4 runs (166 atoms): 663 to 795 s each on 16 vCPUs (AMD EPYC, Intel Xeon)."]}